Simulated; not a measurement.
{"formula": "Bi10O12(SeO4)3", "space_group": "C2", "property": "band gap under pressure", "method": {"name": "r²SCAN, from cells of slightly less and more volume with the shape and atoms relaxed, at 0 K", "program": "dft", "known_error": "In our tests of r²SCAN on nine mostly stiff crystals without moments, the gap's dE/d ln V was on average 1.0 eV from the measured one and its dE/dP 7 meV per GPa, though a soft crystal's error per GPa can be many times that."}, "notes": ["The slopes leave out spin–orbit coupling, which can change them.", "The remaining notes are on the crystal's structure and ground state.", "With spin–orbit coupling a gap in r²SCAN is usually too narrow, so it needn't be nearer the real one than the gap without."], "caution": "Some of these results are doubtful; see the notes after them.", "structure": {"cell": {"a": 23.791, "b": 5.706, "c": 8.502, "beta": 97}, "sites": [["Bi", "4c", 0.0347, 0, 0.3156], ["Bi", "4c", 0.077, 0.4985, 0.5877], ["Bi", "4c", 0.1463, 0.4959, 0.2398], ["Bi", "4c", 0.1933, 0.9236, 0.5443], ["Bi", "4c", 0.2412, 0.4961, 0.8152], ["Se", "2a", 0, 0.4875, 0], ["Se", "4c", 0.1304, 0.9728, 0.9177], ["O", "2b", 0, 0.2064, 0.5], ["O", "2b", 0, 0.7231, 0.5], ["O", "4c", 0.0201, 0.3278, 0.8553], ["O", "4c", 0.0526, 0.6543, 0.079], ["O", "4c", 0.0798, 0.9031, 0.7759], ["O", "4c", 0.1007, 0.274, 0.3942], ["O", "4c", 0.1077, 0.7578, 0.4154], ["O", "4c", 0.1127, 0.0972, 0.0794], ["O", "4c", 0.1686, 0.7366, 0.9735], ["O", "4c", 0.1739, 0.1518, 0.8371], ["O", "4c", 0.1771, 0.5726, 0.6336], ["O", "4c", 0.2207, 0.7593, 0.3395], ["O", "4c", 0.2235, 0.2758, 0.3129]], "relaxed_in": "r²SCAN", "starting_structure": "a guess, made by putting other elements into another crystal's structure, and relaxing or resizing it with learned potentials"}, "values": {"gap_slope_with_pressure_meV_per_GPa": -24.7, "gap_slope_with_log_volume_eV": 1.6, "least_direct_gap_slope_with_log_volume_eV": 1.31, "hydrostatic_bulk_modulus_GPa": 65.0}, "ground_state": {"method": "r²SCAN", "program": "dft", "energy_above_hull_meV_per_atom": 0, "band_gap_eV": 3.14, "band_gap_with_spin_orbit_eV": 2.86, "magnetic_order": "none"}, "notes_on_the_results": {"notes": ["With 2% less and more volume (steps of 0.02 in ln V), and the shape and atoms relaxed, the pressure changes by +1.40 and −1.20 GPa, which is a bulk modulus of 65.0 GPa. Each 1% of volume changes a by 0.22%, b by 0.25% and c by 0.56%, and the angles too.", "The r²SCAN gap changes by −34 meV when squeezed and by +30 meV when stretched, so dE/d ln V is 1.60 eV and dE/dP is −24.7 meV per GPa.", "The least direct gap changes by −28 meV when squeezed and by +24 meV when stretched, so its dE/d ln V is 1.31 eV and its dE/dP is −20.2 meV per GPa.", "Its elastic constants didn't settle whether the structure is mechanically stable, and these results are for it with its symmetry kept.", "The remaining notes are on the crystal's structure and ground state.", "The ground state's band edges weren't searched for again with spin–orbit coupling, so its gap with that may be too wide.", "Without spin–orbit coupling, a wide gap in r²SCAN of an oxide of Bi is typically within about 10% of the measured edge of absorption."]}, "run_times": {"this_property": ["r²SCAN relaxation in a fixed cell, 7 runs (37 atoms, 80 k-points): from 46 s (1 step) to 4.5 min (9 steps) on 16 vCPUs (AMD EPYC), summing to 23 min.", "r²SCAN single point with band energies, 3 runs (37 atoms, 25 k-points, bands at 25 k-points): 30 to 33 s each on 16 vCPUs (AMD EPYC), summing to 96 s.", "Together these used 6.5 vCPU-hours."]}}